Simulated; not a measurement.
{"formula": "ZnTe", "space_group": "Cmcm", "property": "lattice thermal conductivity", "of": {"temperature_K": 300}, "method": {"name": "harmonic phonons by finite displacements in r²SCAN+rVV10", "program": "Our DFT code for the forces and phonopy 4.13 for the interpolation, with our own scripts for the force constants and sums", "known_error": "In our tests of r²SCAN, 11 of 136 crystals with a measured structure had an imaginary mode, and in 7 crystals whose lowest mode was at 20i to 73i cm⁻¹, VASP's lay within 9 cm⁻¹ of it."}, "notes": ["The electrons are smeared by 0.15 eV, which weakens any anomaly that comes from the Fermi surface.", "In a metal an imaginary mode can depend on the functional: in our test on a compound without moments, one of about 70i cm⁻¹ in r²SCAN was a real 75 in PBEsol.", "The k-points can move a metal's low modes far: in our tests a denser mesh raised one by half in one metal, and made a large imaginary one real in another.", "Wavevectors q are in the reciprocal axes of the conventional cell.", "The values leave out spin–orbit coupling."], "caution": "Some of these results are doubtful; see the notes after them.", "structure": {"cell": {"a": 5.451, "b": 6.572, "c": 5.425}, "sites": [["Zn", "4c", 0, 0.1385, 0.25], ["Te", "4c", 0, 0.7305, 0.25]], "relaxed_in": "r²SCAN+rVV10", "starting_structure": "a calculated one from the Materials Project"}, "values": {"conductivity_W_per_m_K": null}, "ground_state": {"method": "r²SCAN+rVV10", "program": "our DFT code", "energy_above_hull_meV_per_atom": 271, "magnetic_order": "none"}, "notes_on_the_results": {"notes": ["No conductivity was calculated, since the Boltzmann equation needs every phonon to be real.", "The imaginary modes weren't calculated again with more k-points, although too few can make one where the bands are steep.", "There are imaginary modes at 1 of the 6 wavevectors that were calculated. The lowest calculated mode is 78i cm⁻¹ at q = (1/2, 1/2, 1/2). It has 99% of its kinetic energy on Te. Te moves furthest. So the crystal, as calculated, would distort at 0 K, unless zero-point motion prevents it. Heat can make such a structure stable, which harmonic phonons can't show.", "The remaining notes are on the crystal's structure and ground state.", "Started from a learned potential's guess instead, DFT relaxes the crystal into another form, with space group P6_3/mmc and 29.08 Å³ per atom, which is 43 meV per atom lower.", "The crystal lies 271 meV per atom above another structure of this formula, a measured one (COD 1540181) in space group F-43m."]}, "run_times": {"this_property": ["Our DFT code, r²SCAN+rVV10 single point (4 atoms, 1,536 k-points): 25 s on 4 vCPUs (AMD EPYC).", "Our DFT code, r²SCAN+rVV10 single point, 20 runs: from 22 s (4 atoms, 1,536 k-points) to 53 s (8 atoms, 768 k-points) on 16 vCPUs (AMD EPYC), summing to 13 min.", "phonopy, phonon spectrum and thermal properties from given force constants (4 atoms): 1 s on 4 vCPUs (Intel Xeon).", "phonopy, phonon density of states from given force constants (4 atoms): 1 s on 4 vCPUs (Intel Xeon).", "Together these used 3.6 vCPU-hours."]}}